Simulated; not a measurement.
{"formula": "Ba2MoO5", "space_group": "I4mm", "property": "band gap", "method": {"name": "HSE06, without phonons or spin–orbit coupling, but for the values that name the coupling", "program": "dft"}, "notes": ["Coordinates of k are in the reciprocal axes of the conventional cell."], "caution": "The crystal's structure or ground state is in some doubt; see the notes after the results.", "structure": {"cell": {"a": 6.161, "c": 7.734}, "sites": [["Ba", "4b", 0, 0.5, 0], ["Mo", "2a", 0, 0, 0.254], ["O", "2a", 0, 0, 0.4802], ["O", "8c", 0.2087, 0.2087, 0.1916]], "relaxed_in": "r²SCAN", "starting_structure": "a calculated one from the Alexandria database"}, "values": {"band_gap_eV": 4.49, "gap_type": "indirect", "valence_top_at": "Γ", "conduction_bottom_at": "zone-boundary point k = (0, 0, 1)", "least_direct_gap_eV": 4.58, "least_direct_gap_at": "zone-boundary point k = (0, 0, 1)", "band_gap_with_spin_orbit_eV": 4.49}, "ground_state": {"method": "r²SCAN", "program": "dft", "energy_above_hull_meV_per_atom": 96, "band_gap_eV": 3.4, "magnetic_order": "none"}, "notes_on_the_results": {"notes": ["Spin–orbit coupling doesn't change the gap in r²SCAN on this structure, and so is taken not to change HSE06's.", "The remaining notes are on the crystal's structure and ground state.", "The crystal lies 96 meV per atom above another structure of this formula, one built by analogy with a form of Ba₂IrO₅, in space group Pna2_1."], "on_the_method": {"known_error": "In our tests on 35 oxides of early transition metals to which it gave over 4 eV, HSE06's gap was always wider than the measured one, mostly an edge of absorption, by 1.0 eV on average."}}, "run_times": {"this_property": ["HSE06 single point with band energies (8 atoms, 45 k-points, bands at 4 k-points): 17 s on 16 vCPUs (AMD EPYC).", "r²SCAN+SOC single point with band energies (8 atoms, 75 k-points, with a search for the band edges over many further k-points): 14 s on 16 vCPUs (AMD EPYC).", "Together these used 8.3 vCPU-minutes.", "Of these, the runs added for a study of the band edges with spin–orbit coupling (methods run: r²SCAN+SOC) used 3.7 vCPU-minutes.", "A calculation may also rest on runs that weren't added for it."]}}